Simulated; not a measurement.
{"formula": "In3HfBr7", "space_group": "Cm", "property": "relaxed structure and formation energy", "method": {"name": "r²SCAN+rVV10", "program": "dft"}, "notes": ["A learned potential took the relaxation's first steps, and DFT finished it. No distortion of lower symmetry was looked for, except any that an order of spins or orbitals brings, so the crystal may be unstable against one.", "The values with spin–orbit coupling rest on a further run, with no atom moved. All the others leave it out.", "The hull is built from a list of measured and predicted phases of these elements, in the same method. Most of those were relaxed by a learned potential and then loosely by DFT, which in a few left the potential's cell as it was.", "In our tests the cohesive energies of 22 transition metals missed by 0.4 eV per atom on average, and a compound carries its elements' errors in proportion.", "A label such as In1 counts that element's sites, in the structure's order.", "The formation energy is relative to fcc In, hcp Hf and solid Br₂.", "Our list of phases has no other structure of this formula, so none was compared.", "The gap of a halide in r²SCAN+rVV10 is typically 25 to 35% too narrow, by our tests."], "values": {"formation_energy_eV_per_atom": -1.095, "energy_above_hull_meV_per_atom": 56, "cohesive_energy_eV_per_atom": 3.37, "band_gap_eV": 1.99, "gap_is_direct": false, "least_direct_gap_eV": 2.04, "density_g_per_cm3": 4.73, "volume_Å3_per_atom": 34.51, "magnetic_order": "none", "formation_energy_with_spin_orbit_eV_per_atom": -1.088, "band_gap_with_spin_orbit_eV": 1.96, "least_direct_gap_with_spin_orbit_eV": 2.01, "dimensions_of_bonding": 3, "is_polar": true, "nearest_neighbours_Å": {"Hf–Br": 2.6, "In–Br": 2.88}, "neighbours": {"In1": "7 Br at 3.12 to 3.48 Å", "In2": "6 Br (1 at 2.88 and 5 at 3.28 to 3.50 Å) and 1 In at 3.61 Å [1 more Br at 3.64 Å]", "Hf": "6 Br (4 at 2.60 and 2 at 2.64 Å) [HfBr₆ octahedron, angles 85 to 95°]", "Br1": "3 In (2 at 2.88 and 1 at 3.12 Å)", "Br2, Br3 and Br4": "1 Hf at 2.60 to 2.64 Å and 3 In at 3.16 to 3.50 Å", "Br5": "1 Hf at 2.60 Å and 2 In at 3.36 and 3.48 Å"}, "lowest_mixture_of_other_formulas": [{"formula": "In2HfBr6", "space_group": "P2_1/c", "share_of_atoms": 0.818, "formation_energy_eV_per_atom": -1.242, "structure_is_from": "OQMD"}, {"formula": "InBr", "space_group": "Cmcm", "share_of_atoms": 0.182, "formation_energy_eV_per_atom": -0.741, "structure_is_from": "the Materials Project"}], "energy_above_that_mixture_meV_per_atom": 56}, "structure": {"cell": {"a": 11.401, "b": 9.232, "c": 8.608, "beta": 123.06}, "sites": [["In", "2a", 0, 0, 0], ["In", "4b", -0.0086, 0.3044, 0.4286], ["Hf", "2a", 0.493, 0, 0.9323], ["Br", "2a", 0.0038, 0, 0.3655], ["Br", "2a", 0.3053, 0, 0.0152], ["Br", "2a", 0.6764, 0, 0.8421], ["Br", "4b", 0.141, 0.306, 0.1933], ["Br", "4b", 0.3608, 0.2082, 0.696]], "relaxed_in": "r²SCAN+rVV10", "before_relaxation": {"source": "a calculated one from the Alexandria database", "space_group": "Cm", "cell": {"a": 11.711, "b": 9.607, "c": 8.59, "beta": 119.97}, "sites": [["In", "2a", 0, 0, 0], ["In", "4b", 0.0013, 0.2993, 0.436], ["Hf", "2a", 0.4996, 0, 0.9412], ["Br", "2a", 0.0024, 0, 0.3587], ["Br", "2a", 0.3292, 0, 0.0559], ["Br", "2a", 0.6723, 0, 0.8319], ["Br", "4b", 0.1399, 0.3087, 0.1864], ["Br", "4b", 0.3683, 0.1977, 0.712]]}}, "notes_on_the_results": {"notes": ["Through its 7 Br, In1 shares edges with 4 In and 2 Hf, and corners with 4 In and 2 Hf. Through its 6 Br, In2 shares edges with 3 In and 2 Hf, and corners with 5 In (In–Br–In 111 to 155°) and 1 Hf. Through its 6 Br, Hf shares edges with 6 In, and corners with 4 In.", "No moments survive from a start with parallel spins.", "The band gap is indirect, from Γ to the zone-boundary point k = (1, 0, −0.5). The least direct gap lies at Γ. Here k is in the reciprocal axes of the conventional cell."], "on_the_method": {"known_error": "On compounds with a large volume per atom in our tests, it missed measured formation enthalpies by 0.06 eV per atom and volumes by 1.7% on average. Its competing phases and elements may have used any of our builds. Put on one zero, their energies agreed within 0.13 meV per atom in nine of ten, but about one magnetic run in fifty ended in another state."}}, "run_times": {"relaxation_and_ground_state": ["The learned potential PET-MAD, first guess at the structure, which DFT may not use (11 atoms): 17 s on 4 vCPUs (AMD EPYC).", "r²SCAN+rVV10 single point, 2 runs (11 atoms): 7 s (18 k-points) and 29 s (24 k-points, spin-polarised) on 4 vCPUs.", "r²SCAN+rVV10 relaxation, 2 runs (11 atoms): 14 s (24 k-points, 8 steps) and 18 s (100 k-points, 2 steps) on 16 vCPUs (Intel Xeon).", "r²SCAN+rVV10 single point with band energies (11 atoms, 3×3×3 k-mesh, bands at 62 k-points): 18 s on 16 vCPUs (Intel Xeon).", "r²SCAN+rVV10 single point with band energies (11 atoms, 3×3×3 k-mesh, bands at 18 k-points): 23 s on 4 vCPUs (Intel Xeon).", "r²SCAN+rVV10+SOC single point with band energies (11 atoms, 18 k-points, bands at 10 k-points): 14 s on 16 vCPUs (Intel Xeon).", "Together these used 22 vCPU-minutes."]}}